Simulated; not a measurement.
{"material": "amorphous Fe₇₉B₁₄Co₇", "nominal_atomic_percent": {"B": 14.0, "Co": 7.0, "Fe": 79.0}, "how_its_cells_were_made": "The learned potential PET-OMat-S 1.0 cooled 4 melts of about 100 atoms (starting temperature 2500 to 2800 K) at 68 to 77 K/ps, with its pressure corrected to DFT's, to 45% of their starting temperature, and then to 300 K in a few ps. VASP, in r²SCAN at one k-point, with collinear spin from a ferromagnetic start, then relaxed each glass's atoms and volume at 0 K. So fast a quench leaves more disorder than a real glass has, and the composition may really crystallise or unmix.", "cell": "Number 4 of 4. One cell's values scatter about the glass's.", "atoms_in_the_cell": {"B": 13, "Co": 7, "Fe": 77}, "structure": {"method": "A learned potential's quench, relaxed in r²SCAN by VASP.", "cubic_cell_side_angstrom": 10.219, "positions_angstrom": {"B": [[0.65, 7.1, 10.1], [3.92, 5.78, 7.94], [3.29, 0.67, 5.47], [9.22, 10.17, 9.77], [9.94, 9.13, 6.87], [5.77, 2.73, 3.25], [5.75, 3.95, 6.08], [9.19, 4.15, 2.39], [9.56, 4.07, 9.36], [4.29, 3.05, 0.5], [8.26, 1.15, 5.04], [5.15, 9.13, 9.77], [0.86, 1.75, 2.26]], "Co": [[1.17, 8.5, 1.81], [2.3, 0.94, 8.88], [5.62, 4.7, 7.96], [5.65, 4.23, 1.63], [7.59, 2.51, 1.89], [6.05, 9.84, 8.06], [3.54, 8.09, 2.5]], "Fe": [[7.02, 0.27, 0.15], [3.79, 3.04, 8.5], [8.38, 9.29, 4.71], [4.48, 0.59, 3.69], [6.32, 2.28, 7.46], [8.59, 1.97, 9.37], [1.97, 4.85, 7.64], [2.7, 0.58, 2.04], [6.36, 5.64, 10.01], [2.58, 9.29, 4.26], [5.26, 9.41, 1.61], [7.32, 6.79, 4.31], [6.98, 2.72, 4.85], [2.23, 2.26, 6.6], [0.03, 0.67, 8.03], [0.37, 10.11, 3.26], [0.8, 0.61, 0.44], [1.9, 9.81, 6.75], [3.57, 9.09, 8.35], [6.91, 7.97, 10.21], [0.46, 7.12, 7.75], [6.14, 3.0, 9.81], [3.87, 4.97, 9.93], [5.21, 4.65, 4.16], [7.61, 4.77, 5.92], [8.12, 4.29, 0.58], [8.97, 0.61, 1.64], [3.62, 5.32, 2.36], [9.31, 8.45, 0.74], [7.39, 4.46, 3.26], [6.78, 8.33, 6.34], [6.14, 0.48, 5.56], [3.8, 4.55, 6.29], [9.77, 4.93, 7.3], [8.11, 0.27, 6.97], [4.21, 0.96, 7.27], [0.8, 2.82, 8.61], [5.69, 6.76, 2.44], [9.57, 7.63, 3.3], [0.06, 0.7, 5.52], [1.12, 5.94, 5.56], [2.3, 6.6, 1.03], [7.95, 6.34, 1.82], [2.99, 9.19, 0.37], [8.53, 8.66, 8.44], [2.59, 4.31, 4.41], [0.02, 5.92, 1.57], [9.52, 5.24, 4.18], [7.48, 6.45, 7.78], [1.95, 1.76, 4.14], [9.01, 7.18, 6.04], [1.13, 5.0, 9.84], [7.03, 0.66, 3.26], [5.25, 7.44, 8.25], [7.52, 8.69, 2.38], [3.67, 2.89, 2.7], [2.57, 6.99, 8.98], [9.42, 2.34, 3.64], [3.78, 6.77, 4.45], [8.86, 2.54, 6.66], [5.72, 8.67, 4.07], [4.55, 7.24, 0.38], [2.94, 7.14, 6.65], [5.35, 1.63, 1.59], [1.13, 3.9, 2.65], [1.64, 6.54, 3.32], [10.06, 2.97, 0.89], [4.36, 9.0, 6.05], [7.81, 4.1, 8.4], [2.28, 2.73, 0.59], [8.98, 6.25, 9.58], [5.44, 6.3, 6.09], [4.43, 2.49, 5.22], [4.55, 0.97, 9.73], [0.84, 8.95, 9.18], [0.7, 8.31, 5.21], [0.54, 3.47, 5.5]]}}, "density": {"method": "The volume that VASP's r²SCAN gave after the learned potential's quench.", "known_error": "Against 31 measured amorphous metals it was 3% high on average, and its root-mean-square error in a change was 9%.", "g_per_cm3": 7.55}}